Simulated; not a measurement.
{"formula": "LiCoO2", "space_group": "R-3m", "property": "relaxed structure and ground state", "method": {"name": "revPBE+D3", "program": "dft", "in_general": "The crystal is relaxed with density functional theory in a plane-wave PAW code, using revPBE+D3, with spin. That is revPBE, a GGA functional, with the D3(BJ) correction for dispersion forces. DFT starts from a learned potential's guess (PET-MAD or PET-OMat) where that lies near the starting structure, and from the starting structure too where the guess goes far. A few collinear magnetic orders are tried wherever a moment survives, and the relaxation keeps the starting symmetry unless such an order lowers it. All this is at 0 K, for perfectly ordered crystals, without zero-point energy, spin–orbit coupling or a Hubbard U."}, "structure": {"cell": {"a": 2.823, "c": 13.741}, "sites": [["Li", "3a", 0, 0, 0], ["Co", "3b", 0, 0, 0.5], ["O", "6c", 0, 0, 0.2409]], "relaxed_in": "revPBE+D3", "starting_structure": "a measured one from the Crystallography Open Database", "before_relaxation": {"space_group": "R-3m", "cell": {"a": 2.815, "c": 14.052}, "sites": [["Li", "3a", 0, 0, 0], ["Co", "3b", 0, 0, 0.5], ["O", "6c", 0, 0, 0.2397]]}}, "values": {"volume_Å3_per_atom": 7.9, "density_g_per_cm3": 5.14, "formation_energy_eV_per_atom": -1.5, "band_gap_eV": 1.12, "least_direct_gap_eV": 1.15, "magnetic_order": "none"}, "measured": ["Measured at 298 K: a = 2.815 Å and c = 14.052 Å (Lin et al., Crystal Growth & Design, 2012; COD 4505482). The relaxed volume is 1.7% smaller. In the measured cell, the relaxed fractional coordinates put every atom within 0.02 Å of its measured place."], "notes_on_the_results": {"notes": ["Relaxed LiCoO₂: space group R-3m, 4 atoms in the primitive cell, 7.90 Å³ per atom, 5.14 g/cm³", "Neighbours: Li has 6 O at 2.07 Å [LiO₆ octahedron, angles 86 to 94°]. Co has 6 O at 1.92 Å [CoO₆ octahedron, angles 86 to 94°]. O has 3 Co at 1.92 Å and 3 Li at 2.07 Å. The shortest Li–Co distance is 2.81 Å, Li–Li 2.82 Å and Co–Co 2.82 Å.", "Formation energy: −1.500 eV per atom, from bcc Li (space group Im-3m), ferromagnetic hcp Co (space group P6_3/mmc) and O₂ molecules.", "Magnetism: no moments. No lower state came from starting with parallel or opposed spins.", "Band gap (revPBE+D3): 1.12 eV, indirect, from a point near k = (0.19, 0.01, 1.22) to a point near k = (0.27, 0, 1.12). At their nearest, the two edges' k-points lie 0.18 Å⁻¹ apart. The least direct gap is 1.15 eV, at a point near k = (0.25, 0, 1.1). Here k is in the reciprocal axes of the conventional cell."]}, "run_times": {"this_calculation": ["revPBE+D3 single point, 8 runs: from 1 s (4 atoms, 196 k-points, light settings) to 78 s (8 atoms, 256 k-points, spin-polarised, light settings) on 4 vCPUs (Intel Xeon), summing to 2.5 min.", "revPBE+D3 relaxation (4 atoms, 256 k-points, 6 steps): 3 s on 4 vCPUs (Intel Xeon).", "revPBE+D3 single point with band energies, 2 runs (4 atoms, 256 k-points): 3 s (bands at 25 k-points) and 5 s (bands at 182 k-points) on 4 vCPUs (Intel Xeon).", "s-dftd3, D3 dispersion energies at several volumes (4 atoms): 2 s on 4 vCPUs (AMD EPYC).", "Together these used 11 vCPU-minutes."]}}